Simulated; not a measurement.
{"material": "amorphous SiO₂/largely crystalline HfO₂ with an oxide layer of 75% Tl and 25% Al", "family": "dipole layers between amorphous silica and largely crystalline hafnia", "design": {"dopant": "Al", "codopant": "Tl", "share": 75}, "added_cations_1e14_per_cm2": {"Al": 1.81, "Tl": 5.44}, "method": "Learned potentials made this structure. NEP89 quenched the two films, and PET-MAD relaxed them, and then, with every mass set to 25 u, melted the middle of the stack at 5000 K, held it at 3200 K for 4.5 ps, cooled it to 1400 K in 9 ps and then to 100 K, and relaxed it. r²SCAN at 500 eV (PAW, Γ point, dipole correction) then relaxed it for up to 12 steps, towards 0.12 eV/Å. Atoms tagged 0 stayed where the potentials put them, and those tagged 2 moved as one body. The undoped stacks' and crystalline oxides' values were calculated beforehand in the DFT code, with the same PAW files. A threshold shift is the vacuum step of a blank, which is the same stack with a layer of HfO₂, less this stack's.", "check_against_measurements": "This method missed its check: for six elements, differences between mean shifts were 0.32 V off, where 0.25 was allowed and predicting no change gives 0.44. That supports a large change's direction, and not its size. The other quantities are unchecked. Measured with Al alone, in other stacks: +40 mV for each 10¹⁴/cm² (Suarez-Segovia et al., IEEE Electron Device Letters), and +0.12 V for 0.56 nm of its oxide (Zheng et al., IEEE Transactions on Electron Devices, 2022). No measured shift was compared for Tl.", "limits": "There is no silicon channel, gate metal or fixed charge, and the layer was put at the interface by hand. The potentials have no explicit long-range electrostatics. PET-MAD's energies favour large dipoles more than r²SCAN's do, so it probably exaggerates differences between layers. The slab's free faces can set its gap. The melt's height is fixed by an assumed volume for each oxide, which the added thickness mostly repeats.", "note": "This is one small glass. Its step scatters from glass to glass by 0.6 to 1.2 V, depending on the layer, so only the mean of many is a prediction. A state's shares are as the DFT code divides it among the atoms, and another division would give other shares.", "zero_of_the_shifts": "The blank only adds HfO₂ to HfO₂, which should shift nothing, yet its vacuum step lies 0.26 ± 0.05 V from that of the stack with no layer, for an unknown cause. So the zero of these shifts is unsure by about that much, and those from the blank were mostly more negative than the measured ones.", "threshold_shift_of_all_cells_V": {"mean": -1.077, "standard_error": 0.091, "cells": 123, "mean_from_the_stack_with_no_layer": -0.815}, "r2SCAN": {"vacuum_step_hafnia_less_silica_eV": -1.193, "slab_gap_eV": 2.966, "highest_filled_state_shares": {"O": 0.55, "Si": 0.02, "Hf": 0.02, "Tl": 0.4, "Al": 0.0}, "lowest_empty_state_shares": {"O": 0.3, "Si": 0.01, "Hf": 0.15, "Tl": 0.54, "Al": 0.0}, "threshold_shift_V": -0.332, "largest_force_left_eV_per_angstrom": 0.119, "dopants": {"Al": {"effective_coordination_number": 4.48, "oxygen_bond_angstrom": 1.82, "share_of_its_oxygens_on_Si": 0.11, "share_of_its_oxygens_on_Hf": 0.89}, "Tl": {"effective_coordination_number": 2.15, "oxygen_bond_angstrom": 2.485, "share_of_its_oxygens_on_Si": 0.36, "share_of_its_oxygens_on_Hf": 0.64}}, "Si_O_Si_bridges": 46, "oxygens_on_one_Si": 4, "O_O_bonds": 0}, "structure_from_the_learned_potentials": {"cell_angstrom": [10.5, 10.5, 29.0], "elements": "O Si Si O O O Si O O O O Si O Si Si O Si Si O O O Si Si O O O O O O O O O Si O O O Si Si O O O Si O O O O Si O Si O Si O O O O Si O O Si Si O O Si Si O O Si O Si O O O Hf O O Hf O O Hf O O O Hf Hf Hf O O Hf O O Hf O O Hf O O O Hf O O O O O O Hf Hf O O O O O O O O O O O Hf Hf O O O O O O Hf Hf O O Hf O O Hf Hf Hf O O O O Hf O Hf Hf Hf Tl Tl O O Tl O O Al Al Tl Tl Tl O O", "tags": "11011110011110101111101110110111100101000000001100000110011111001001000012212211222112212211122211111112211121121222122111212212221122222111122111111111111111", "positions_angstrom": [[1.625, 2.551, 9.489], [1.691, 7.894, 9.283], [0.545, 3.571, 8.834], [0.143, 2.148, 12.596], [0.073, 4.634, 10.01], [8.198, 3.064, 12.002], [4.326, 2.697, 12.815], [4.433, 6.752, 5.247], [5.133, 9.379, 5.743], [8.209, 9.617, 10.396], [4.865, 5.555, 9.489], [10.076, 6.138, 10.424], [8.487, 0.577, 12.575], [8.955, 9.348, 6.883], [5.138, 10.213, 12.121], [5.259, 4.156, 5.303], [10.43, 7.838, 12.869], [8.027, 9.642, 12.018], [1.1, 8.888, 12.347], [4.258, 1.835, 9.584], [7.31, 5.562, 12.335], [8.358, 6.497, 8.137], [2.386, 9.566, 11.616], [5.593, 3.652, 12.466], [3.198, 2.968, 11.646], [4.256, 7.725, 7.684], [8.636, 6.354, 9.727], [10.325, 6.406, 12.007], [6.817, 6.023, 8.06], [4.937, 1.178, 12.765], [8.948, 8.495, 12.665], [6.489, 9.409, 12.591], [5.567, 0.858, 9.35], [9.848, 2.943, 7.859], [9.446, 10.3, 8.097], [3.786, 9.368, 12.433], [4.066, 5.213, 5.681], [2.827, 1.971, 10.413], [5.896, 3.523, 7.713], [5.955, 1.586, 5.787], [10.474, 4.151, 5.57], [6.244, 3.152, 6.167], [1.408, 8.662, 7.92], [2.59, 8.597, 5.68], [10.284, 9.016, 5.958], [8.441, 7.936, 7.457], [7.013, 4.123, 11.719], [9.535, 1.406, 10.302], [6.064, 0.06, 6.401], [7.864, 3.404, 5.98], [1.165, 8.214, 6.387], [2.559, 4.74, 5.233], [1.379, 4.453, 7.736], [7.175, 1.237, 9.296], [2.306, 0.609, 11.135], [1.242, 4.994, 6.185], [0.971, 6.608, 6.216], [2.469, 6.486, 9.194], [9.279, 1.85, 11.891], [8.605, 0.402, 9.436], [5.356, 10.272, 10.521], [6.83, 4.086, 10.078], [9.262, 3.897, 6.645], [3.867, 6.323, 8.474], [2.601, 8.781, 10.23], [5.434, 0.229, 7.901], [4.122, 8.143, 6.086], [0.266, 7.473, 9.823], [6.134, 4.733, 8.774], [9.126, 5.378, 7.287], [7.634, 10.082, 6.244], [3.843, 5.244, 7.28], [4.099, 2.3, 18.237], [5.68, 7.625, 21.95], [5.678, 10.348, 21.757], [0.293, 2.233, 17.981], [9.179, 7.624, 21.949], [7.431, 5.139, 23.712], [0.506, 7.657, 18.575], [7.534, 6.192, 19.983], [9.182, 10.348, 21.757], [0.429, 2.698, 23.762], [9.179, 3.846, 23.338], [9.252, 4.852, 19.57], [7.452, 2.287, 18.585], [3.928, 5.139, 23.712], [9.177, 2.374, 21.949], [3.3, 9.784, 16.604], [3.928, 7.947, 23.764], [7.429, 2.697, 23.767], [9.139, 10.14, 19.595], [9.087, 0.976, 18.034], [9.042, 3.486, 18.015], [9.181, 9.095, 23.34], [0.43, 7.947, 23.763], [0.43, 10.39, 23.714], [9.339, 8.75, 18.061], [2.304, 5.056, 19.645], [7.526, 7.434, 16.215], [3.767, 8.924, 19.911], [9.407, 6.259, 18.126], [7.207, 9.01, 19.376], [0.439, 8.967, 20.039], [0.428, 5.14, 23.712], [2.18, 3.845, 23.338], [7.636, 7.411, 18.122], [4.028, 6.262, 20.173], [7.483, 3.7, 20.01], [7.429, 10.388, 23.714], [0.296, 1.006, 20.023], [3.956, 1.001, 20.084], [9.181, 5.099, 21.754], [5.593, 6.476, 18.264], [2.18, 10.348, 21.757], [5.68, 5.099, 21.756], [5.68, 2.374, 21.951], [7.486, 0.956, 20.138], [5.68, 3.846, 23.339], [7.429, 6.51, 22.238], [2.415, 6.669, 18.312], [5.9, 3.571, 18.028], [0.484, 6.226, 20.121], [2.18, 2.373, 21.949], [5.762, 1.024, 18.187], [3.929, 2.698, 23.765], [3.929, 1.259, 22.24], [5.756, 4.932, 19.631], [7.43, 7.947, 23.766], [2.178, 5.099, 21.755], [2.18, 9.095, 23.339], [0.734, 3.842, 19.203], [2.182, 1.4, 18.379], [0.428, 6.509, 22.238], [5.68, 9.095, 23.34], [0.428, 1.259, 22.239], [2.179, 7.625, 21.947], [3.929, 10.389, 23.715], [1.767, 9.258, 17.851], [3.709, 1.217, 16.286], [2.097, 10.317, 19.68], [3.325, 3.716, 16.992], [7.428, 1.259, 22.24], [3.929, 6.51, 22.238], [5.492, 10.074, 19.592], [0.984, 4.073, 13.287], [5.222, 6.595, 12.575], [3.895, 3.786, 19.675], [3.551, 3.025, 14.191], [2.285, 6.614, 15.127], [0.092, 7.459, 14.407], [4.708, 8.903, 17.71], [2.742, 2.619, 15.728], [4.073, 7.489, 18.781], [8.86, 9.475, 15.497], [8.643, 5.666, 14.859], [5.234, 5.096, 15.963], [1.02, 2.446, 16.156], [3.007, 8.786, 15.086]]}, "structure_after_r2SCAN": {"cell_angstrom": [10.5, 10.5, 29.0], "elements": "O Si Si O O O Si O O O O Si O Si Si O Si Si O O O Si Si O O O O O O O O O Si O O O Si Si O O O Si O O O O Si O Si O Si O O O O Si O O Si Si O O Si Si O O Si O Si O O O Hf O O Hf O O Hf O O O Hf Hf Hf O O Hf O O Hf O O Hf O O O Hf O O O O O O Hf Hf O O O O O O O O O O O Hf Hf O O O O O O Hf Hf O O Hf O O Hf Hf Hf O O O O Hf O Hf Hf Hf Tl Tl O O Tl O O Al Al Tl Tl Tl O O", "tags": "11011110011110101111101110110111100101000000001100000110011111001001000012212211222112212211122211111112211121121222122111212212221122222111122111111111111111", "positions_angstrom": [[1.688, 2.613, 9.523], [1.718, 7.901, 9.279], [0.545, 3.571, 8.834], [0.236, 2.038, 12.635], [0.075, 4.644, 9.996], [8.417, 3.16, 11.933], [4.571, 2.657, 12.764], [4.433, 6.752, 5.247], [5.133, 9.379, 5.743], [8.314, 9.591, 10.427], [4.864, 5.539, 9.492], [10.104, 6.148, 10.431], [8.467, 0.63, 12.544], [8.955, 9.348, 6.883], [5.232, 10.138, 12.086], [5.259, 4.156, 5.303], [10.569, 7.861, 12.822], [8.116, 9.64, 12.046], [1.179, 8.935, 12.259], [4.34, 1.851, 9.618], [7.405, 5.608, 12.254], [8.358, 6.497, 8.137], [2.474, 9.59, 11.543], [5.797, 3.599, 12.335], [3.323, 2.935, 11.715], [4.256, 7.725, 7.684], [8.672, 6.389, 9.721], [10.383, 6.412, 12.017], [6.817, 6.023, 8.06], [5.114, 1.121, 12.7], [9.088, 8.556, 12.743], [6.573, 9.33, 12.557], [5.606, 0.827, 9.358], [9.848, 2.943, 7.859], [9.446, 10.3, 8.097], [3.837, 9.365, 12.417], [4.066, 5.213, 5.681], [2.9, 2.013, 10.429], [5.896, 3.523, 7.713], [5.955, 1.586, 5.787], [10.474, 4.151, 5.57], [6.244, 3.152, 6.167], [1.408, 8.662, 7.92], [2.59, 8.597, 5.68], [10.284, 9.016, 5.958], [8.441, 7.936, 7.457], [7.184, 4.156, 11.638], [9.609, 1.388, 10.297], [6.064, 0.06, 6.401], [7.864, 3.404, 5.98], [1.165, 8.214, 6.387], [2.559, 4.74, 5.233], [1.379, 4.453, 7.736], [7.215, 1.192, 9.325], [2.375, 0.628, 11.09], [1.242, 4.994, 6.185], [0.971, 6.608, 6.216], [2.466, 6.478, 9.186], [9.374, 1.847, 11.885], [8.656, 0.38, 9.458], [5.388, 10.19, 10.48], [6.94, 4.101, 10.012], [9.262, 3.897, 6.645], [3.867, 6.323, 8.474], [2.688, 8.791, 10.169], [5.434, 0.229, 7.901], [4.122, 8.143, 6.086], [0.306, 7.496, 9.864], [6.134, 4.733, 8.774], [9.126, 5.378, 7.287], [7.634, 10.082, 6.244], [3.843, 5.244, 7.28], [5.338, 2.199, 18.27], [6.955, 7.514, 22.0], [6.954, 10.237, 21.806], [1.492, 2.113, 18.157], [10.454, 7.513, 21.998], [8.706, 5.027, 23.761], [1.769, 7.562, 18.621], [8.793, 6.093, 20.038], [10.457, 10.237, 21.807], [1.704, 2.587, 23.811], [10.455, 3.734, 23.388], [10.506, 4.766, 19.629], [8.678, 2.207, 18.641], [5.204, 5.028, 23.761], [10.453, 2.263, 21.998], [4.575, 9.615, 16.603], [5.204, 7.836, 23.813], [8.704, 2.586, 23.817], [10.386, 10.031, 19.658], [10.306, 0.87, 18.126], [10.288, 3.39, 18.112], [10.456, 8.984, 23.39], [1.705, 7.836, 23.813], [1.706, 10.278, 23.764], [10.604, 8.661, 18.114], [3.555, 4.951, 19.693], [8.586, 7.491, 16.347], [5.038, 8.823, 19.99], [10.654, 6.165, 18.167], [8.481, 8.912, 19.47], [1.722, 8.871, 20.077], [1.704, 5.028, 23.761], [3.455, 3.734, 23.388], [8.898, 7.334, 18.218], [5.276, 6.158, 20.231], [8.711, 3.606, 20.069], [8.704, 10.276, 23.764], [1.552, 0.894, 20.08], [5.245, 0.904, 20.116], [10.456, 4.987, 21.804], [6.841, 6.395, 18.35], [3.456, 10.236, 21.806], [6.955, 4.988, 21.805], [6.955, 2.263, 22.001], [8.717, 0.859, 20.185], [6.955, 3.734, 23.388], [8.704, 6.399, 22.288], [3.692, 6.564, 18.353], [7.116, 3.488, 18.064], [1.746, 6.145, 20.162], [3.455, 2.262, 21.999], [7.01, 0.921, 18.192], [5.205, 2.587, 23.814], [5.204, 1.147, 22.289], [6.998, 4.826, 19.68], [8.705, 7.836, 23.815], [3.454, 4.988, 21.805], [3.455, 8.984, 23.389], [1.961, 3.744, 19.339], [3.433, 1.319, 18.482], [1.704, 6.398, 22.287], [6.956, 8.984, 23.39], [1.703, 1.148, 22.288], [3.454, 7.514, 21.997], [5.205, 10.278, 23.765], [3.065, 9.152, 17.885], [4.829, 1.099, 16.283], [3.378, 10.204, 19.726], [4.409, 3.58, 17.069], [8.704, 1.148, 22.29], [5.204, 6.399, 22.287], [6.757, 9.989, 19.628], [1.212, 3.779, 13.617], [5.284, 6.514, 12.533], [5.14, 3.687, 19.704], [4.02, 3.002, 14.224], [2.681, 6.704, 15.126], [0.413, 7.5, 14.336], [5.968, 8.829, 17.788], [3.736, 2.46, 15.858], [5.325, 7.399, 18.857], [9.684, 9.564, 15.588], [9.1, 5.721, 14.802], [5.937, 5.266, 16.09], [2.053, 2.241, 16.288], [4.268, 8.495, 15.164]]}, "run_times": ["melt and quench of 2 cells with the learned potential PET-MAD, 64 runs (158 atoms): 2,006 to 5,754 s each on 4 vCPUs (AMD EPYC, Intel Xeon).", "r²SCAN relaxation, 123 runs (158 atoms): 98 to 1,261 s each on 16 vCPUs (AMD EPYC, Intel Xeon).", "HSE06 single point, 4 runs (158 atoms): 378 to 661 s each on 16 vCPUs (AMD EPYC, Intel Xeon)."]}